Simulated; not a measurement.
{"material": "amorphous Ca₅₄B₂₄Si₁₅Zr₇", "nominal_atomic_percent": {"B": 24.0, "Ca": 54.0, "Si": 15.0, "Zr": 7.0}, "how_its_cells_were_made": "The learned potential PET-MAD-S 1.6 cooled 6 melts of about 100 atoms (starting temperature 2600 to 2900 K) at 72 to 80 K/ps, with its pressure corrected to DFT's, to 45% of their starting temperature, and then to 300 K in a few ps. VASP, in r²SCAN at one k-point, without spin, then relaxed each glass's atoms and volume at 0 K. So fast a quench leaves more disorder than a real glass has, and the composition may really crystallise or unmix.", "cell": "Number 4 of 6. One cell's values scatter about the glass's.", "atoms_in_the_cell": {"B": 24, "Ca": 54, "Si": 15, "Zr": 7}, "structure": {"method": "A learned potential's quench, relaxed in r²SCAN by VASP.", "cubic_cell_side_angstrom": 13.908, "positions_angstrom": {"B": [[4.51, 1.04, 8.86], [1.97, 8.19, 0.86], [13.06, 11.73, 0.67], [11.67, 4.59, 6.82], [13.22, 11.98, 11.49], [13.85, 0.02, 9.26], [4.42, 3.53, 10.78], [2.94, 11.61, 8.83], [0.78, 0.69, 7.99], [0.97, 7.08, 9.05], [13.42, 12.1, 13.07], [3.38, 11.11, 7.27], [4.73, 10.35, 6.73], [3.03, 12.74, 7.46], [12.73, 10.25, 4.15], [3.75, 0.38, 7.54], [2.11, 0.21, 7.2], [9.45, 9.61, 12.41], [4.15, 2.18, 9.94], [13.84, 12.48, 10.04], [0.58, 1.67, 9.4], [2.41, 9.08, 13.56], [11.35, 4.44, 8.34], [0.52, 8.04, 7.83]], "Ca": [[6.24, 9.11, 8.78], [7.91, 11.74, 10.8], [11.31, 12.59, 9.41], [10.92, 7.06, 12.07], [1.78, 13.78, 0.8], [2.28, 9.01, 5.59], [7.35, 4.71, 3.12], [6.64, 2.59, 9.27], [8.97, 6.09, 9.22], [10.27, 6.67, 5.81], [4.98, 1.9, 5.4], [0.81, 0.34, 4.81], [9.4, 7.74, 2.68], [8.35, 11.25, 4.02], [12.94, 7.63, 3.38], [8.22, 13.63, 7.13], [9.53, 9.83, 7.56], [3.81, 12.25, 4.93], [13.15, 0.64, 11.71], [1.9, 11.37, 12.07], [2.91, 9.03, 8.86], [0.46, 5.63, 6.54], [7.91, 7.13, 13.62], [5.85, 13.6, 1.84], [1.91, 3.41, 3.77], [3.22, 5.52, 9.11], [10.21, 2.87, 10.39], [4.26, 2.83, 1.28], [0.56, 5.05, 0.71], [12.46, 2.0, 7.52], [6.51, 3.41, 12.71], [13.32, 9.76, 9.9], [10.01, 3.84, 0.48], [11.91, 3.79, 4.09], [11.52, 12.54, 5.29], [12.09, 0.28, 1.43], [12.14, 7.0, 8.64], [1.78, 7.11, 11.76], [9.3, 3.31, 6.62], [2.13, 2.49, 11.73], [8.76, 0.5, 13.38], [4.86, 9.4, 12.31], [13.57, 4.38, 10.06], [6.27, 8.6, 5.13], [7.84, 10.55, 0.45], [6.1, 6.15, 10.87], [0.96, 10.59, 2.41], [6.02, 5.39, 6.92], [5.09, 0.12, 11.65], [4.09, 6.08, 3.99], [4.21, 9.59, 1.92], [8.96, 1.12, 3.36], [4.11, 6.48, 0.62], [13.51, 9.14, 13.7]], "Si": [[0.29, 11.32, 5.11], [3.19, 4.34, 6.29], [9.6, 12.6, 1.68], [8.08, 8.76, 11.13], [10.33, 9.84, 10.56], [6.61, 11.1, 6.45], [6.43, 7.63, 2.25], [3.8, 4.76, 12.25], [1.88, 7.41, 2.64], [10.37, 9.03, 0.29], [3.28, 0.71, 3.14], [8.79, 4.89, 11.9], [10.88, 9.54, 4.67], [7.25, 2.35, 1.34], [4.28, 11.45, 10.42]], "Zr": [[0.76, 12.08, 7.68], [5.2, 12.51, 8.23], [12.93, 9.42, 6.46], [2.42, 13.75, 9.66], [11.11, 11.36, 12.88], [11.48, 10.73, 2.1], [2.51, 2.39, 8.06]]}}, "density": {"method": "The volume that VASP's r²SCAN gave after the learned potential's quench.", "known_error": "Against 31 measured amorphous metals it was 3% high on average, and its root-mean-square error in a change was 9%.", "g_per_cm3": 2.15}, "resistivity": {"method": "Calculated by the Kubo–Greenwood formula, in r²SCAN without spin, by our plane-wave PAW DFT code, at 500 eV on a shifted 3×3×3 mesh. The formula's delta function is broadened to a half-width of 0.1 eV at 1/e of its height. The conductivity is averaged over the axes. The structure is VASP's relaxed one, with no thermal motion, so the temperature enters only by the Fermi function. Spin–orbit coupling, localisation beyond the cell, and a real sample's impurities, voids and surfaces are left out.", "known_error": "It narrowly missed our bar on 93 measured amorphous metals with under 40% of Mn, Fe and Co. It was about 10% low on average, and the root-mean-square error of the logarithm was 26% (32% among films), against 53% for one constant. By a split made afterwards, the 71 that are based on transition metals give 21% against 28%, with 83% of clearly different pairs in the right order, where our bar is 85%. All ten that measure over 300 µΩ cm came out at 0.4 to 0.7 of that. Only one of the 93 held nitrogen, and none was a boride or phosphide of an early transition metal.", "at_300_k_microohm_cm": 360.0, "at_other_broadenings_microohm_cm": {"0.05 eV": 385.0, "0.2 eV": 355.0, "0.4 eV": 352.0}, "notes_on_the_results": {"cautions": ["The ten checked alloys that were calculated at over 200 µΩ cm came out at 0.5 to 1.4 of their measured values, and mostly too low."]}}, "density_of_states": {"method": "Our sums over the same levels, in r²SCAN without spin, by our plane-wave PAW DFT code, each broadened by exp(−x²/s²) with s = 0.15 eV, and counting both spins.", "known_error": "It wasn't checked against measurements. A measured Sommerfeld coefficient is larger than the bare one, by the electrons' coupling to vibrations and spins.", "at_the_fermi_level_per_ev_and_atom": 0.53}, "run_times": ["r²SCAN ground state and Kubo–Greenwood sums in our DFT code (100 atoms): 305 s on 16 vCPUs (AMD EPYC)."]}